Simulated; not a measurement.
{"formula": "Sc6P2OS3", "space_group": "C2/m", "property": "Bader charges", "method": {"name": "r²SCAN, with Bader's analysis of the density", "program": "our DFT code", "known_error": "In our tests on over 100 crystals, our DFT code's and VASP's mean charges of an element differed by 0.01 e in the median, and by about 0.3 e at most, in perchlorates, where our DFT code's match a calculation with all the electrons."}, "notes": ["Sites are numbered by element in the order of the structure's list, and are given only where an element's atoms differ by 0.05 e or more.", "A Bader charge is not an oxidation state: in a salt it's usually smaller, and in an alloy it also counts how the atoms share the space.", "Our own script averages the atoms' charges, and gives any maximum of the density on a bond between two like atoms of a non-metal or metalloid to those atoms.", "Electrons between the atoms, as in an electride, count as an atom's unless the density has a maximum there."], "values": {"mean_charges_e": {"Sc": 1.66, "P": -1.92, "O": -1.57, "S": -1.51}, "charges_of_unlike_sites_e": {"Sc1": 1.66, "Sc2": 1.68, "Sc3": 1.63}, "mean_basin_volumes_Å3": {"Sc": 10.6, "P": 25.7, "O": 14.8, "S": 24.8}}, "structure": {"cell": {"a": 15.923, "b": 3.627, "c": 7.304, "beta": 104.11}, "sites": [["Sc", "4i", 0.1465, 0, 0.0767], ["Sc", "4i", 0.1664, 0, 0.5771], ["Sc", "4i", 0.4986, 0, 0.777], ["P", "4i", 0.3347, 0, 0.6717], ["O", "2a", 0, 0, 0], ["S", "2c", 0, 0, 0.5], ["S", "4i", 0.3329, 0, 0.1632]], "relaxed_in": "r²SCAN", "starting_structure": "a calculated one from the Alexandria database"}, "ground_state": {"method": "r²SCAN", "program": "our DFT code", "energy_above_hull_meV_per_atom": 104, "magnetic_order": "none"}, "run_times": {"this_property": ["Our DFT code, r²SCAN single point with Bader charges (12 atoms, 450 k-points): 17 s on 16 vCPUs (Intel Xeon)."]}}